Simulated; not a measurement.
{"formula": "Sr2Au3Al4Sb", "space_group": "P-4m2", "property": "Bader charges", "method": {"name": "r²SCAN, with Bader's analysis of the density", "program": "our DFT code", "known_error": "In our tests on over 100 crystals, our DFT code's and VASP's mean charges of an element differed by 0.01 e in the median, and by about 0.3 e at most, in perchlorates, where our DFT code's match a calculation with all the electrons."}, "notes": ["Sites are numbered by element in the order of the structure's list, and are given only where an element's atoms differ by 0.05 e or more.", "A Bader charge is not an oxidation state: in a salt it's usually smaller, and in an alloy it also counts how the atoms share the space.", "Our own script averages the atoms' charges, and gives any maximum of the density on a bond between two like atoms of a non-metal or metalloid to those atoms.", "Electrons between the atoms, as in an electride, count as an atom's unless the density has a maximum there.", "The values leave out spin–orbit coupling."], "values": {"mean_charges_e": {"Sr": 1.39, "Au": -2.44, "Al": 1.44, "Sb": -1.2}, "charges_of_unlike_sites_e": {"Au1": -1.62, "Au2": -2.86, "Al1": 1.54, "Al2": 1.53, "Al3": 1.34}, "mean_basin_volumes_Å3": {"Sr": 19.1, "Au": 35.5, "Al": 11.1, "Sb": 32.4}}, "structure": {"cell": {"a": 4.528, "c": 10.797}, "sites": [["Sr", "2g", 0, 0.5, 0.2561], ["Au", "1a", 0, 0, 0], ["Au", "2g", 0, 0.5, 0.6223], ["Al", "1c", 0.5, 0.5, 0.5], ["Al", "1d", 0, 0, 0.5], ["Al", "2g", 0, 0.5, 0.8547], ["Sb", "1b", 0.5, 0.5, 0]], "relaxed_in": "r²SCAN", "starting_structure": "a calculated one from the Alexandria database"}, "ground_state": {"method": "r²SCAN", "program": "our DFT code", "energy_above_hull_meV_per_atom": 127, "magnetic_order": "none"}, "run_times": {"this_property": ["Our DFT code, r²SCAN single point with Bader charges (10 atoms, 384 k-points): 44 s on 4 vCPUs (Intel Xeon)."]}}